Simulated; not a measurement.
{"formula": "Pt6CuZn10", "space_group": "P-31m", "property": "optical response and colour of a metal", "method": {"name": "r²SCAN", "program": "dft", "known_error": "In our tests on 21 metals, its reflectance near 633 nm missed the measured one by 4 percentage points in the median, but by 19 to 28 in copper, TiN and AuAl₂, and in an earlier test by 38 in VN."}, "notes": ["The spectrum is that of independent particles, without local fields or spin–orbit coupling. The free electrons' damping isn't calculated, but taken as 0.1 eV. The transitions between bands are smeared by 0.1 eV, and their lifetimes, which would smooth peaks and dips, are left out.", "A reflectance is a flat surface's at normal incidence, and the colour is that of its mirror reflection in daylight. They and ε are means over polarisations. The film is free-standing and has that mean ε, and the sunlight is AM1.5G. The sphere is far smaller than the wavelength, and a value for a range is a mean over photon energy.", "The lowest plasmon is taken as the first energy at which ε₁ rises through zero with an ε₂ under 2, or under 5 if that zero is sharp. The strongest peak of energy loss can lie far higher. Over 8 eV ε₁ often grazes zero, so the plasmon can be many eV wide, and another zero could have counted. Its energy hasn't been tested against measurement."], "structure": {"cell": {"a": 7.411, "c": 5.193}, "sites": [["Pt", "6k", 0.3565, 0, 0.1892], ["Cu", "1a", 0, 0, 0], ["Zn", "2c", "1/3", "2/3", 0], ["Zn", "2d", "1/3", "2/3", 0.5], ["Zn", "6k", 0.292, 0, 0.677]], "relaxed_in": "r²SCAN", "starting_structure": "a calculated one from the Alexandria database"}, "values": {"unscreened_plasma_energy_of_free_electrons_eV": 5.6, "least_unscreened_plasma_energy_over_polarisations_eV": 5.43, "polarisation_of_plasmon_and_onset": "none, as they are those of the mean ε", "lowest_plasmon_eV": 13.45, "interband_onset_eV": null, "reflectance_percent": {"450 nm": 55, "550 nm": 65, "633 nm": 75, "650 nm": 77}, "permittivity_at_633_nm": {"ε1": -14, "ε2": 9.8}, "interband_ε2": {"0.5 eV": 153, "0.75 eV": 64, "1 eV": 46, "1.25 eV": 26, "1.5 eV": 16, "2 eV": 9.2, "3 eV": 8.2, "5 eV": 6.5}, "plasmonic_quality_−ε1/ε2_at_633_nm": 1.4, "colour_CIELAB": {"L*": 85, "a*": 3, "b*": 10, "C*": 11}, "sunlight_absorbed_by_an_opaque_piece_percent": 25, "daylight_through_a_10_nm_film_percent": 36, "width_of_hyperbolic_range_eV": 0.0, "absorption_of_a_small_sphere_in_water_um2_per_um3": {"400 to 700 nm": 24, "700 to 1350 nm": 2.4}, "mean_interband_ε2_from_800_to_2500_nm": 51}, "ground_state": {"method": "r²SCAN", "program": "dft", "energy_above_hull_meV_per_atom": 89, "magnetic_order": "none"}, "notes_on_the_results": {"notes": ["The free electrons' plasma energy is 5.60 eV (5.4 across c and 5.9 along c). The mean ε₁ first rises through zero at 6.63 eV, but with an ε₂ of 4.5 that is too damped to count as a plasmon. With such a loss a zero counts only if its width is under a fifth of its energy, and this one's width is more than that energy. The lowest zero that is sharp, or has little loss, is the plasmon at 13.45 eV.", "The mean ε₂ of the transitions between bands is already over 1 at 0.3 eV, the lowest energy that is looked at, so no onset is given. A clear window, in which it stays under 1 just above the plasmon, is looked for only where the plasmon lies under 5 eV.", "At 633 nm, depending on the polarisation, it reflects 76% across c and 74% along c, a contrast of 2 points.", "The absorption of a small sphere of it in water has no strong, clear peak between 0.5 and 5 eV, but rises to 66 μm² per μm³ by 5 eV. The sphere's plasmon needs ε₁ near −3.5 and a small ε₂.", "From 3.72 eV to 4.79 eV, ε₁ is negative for one polarisation and positive for another, and that is the widest of several such stretches. But to count as hyperbolic it has to be larger in size than ε₂ in both, and no such range is 0.05 eV wide. Within that stretch it comes nearest at 4.08 eV, where ε is −1.2 + 6.4i across c and 0.72 + 7.2i along c."]}, "run_times": {"this_property": ["r²SCAN single point with independent-particle optics (17 atoms, 324 k-points, 232 bands, k·p interpolation between the k-points): 5.8 min on 4 vCPUs (Intel Xeon)."]}}